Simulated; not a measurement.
{"formula": "GaNb4Te4Se4", "space_group": "F-43m", "property": "orbital make-up of the electronic states", "method": {"name": "r²SCAN+rVV10, with Löwdin's projections of the states", "program": "our DFT code", "known_error": "In our tests on 61 crystals, our DFT code and VASP agreed within 0.05 eV on a centre and 1 point on a share nine times in ten, but another choice of orbitals often changes a share by 10 to 60% of itself, and typically moves a centre by 0.1 eV, or by 0.3 for an early metal's d and 0.7 for a metal's p."}, "notes": ["Our DFT code projects the states on free atoms' orbitals, made orthogonal by Löwdin's method, and our own script averages over energy, so counts and shares are approximate.", "A shell's centre is the mean energy of the middle 80% of its filled states, over all its element's atoms, and its marks are the means around their 10% and 90% points. Its count includes its share of the bonds, so a formally empty shell has one too.", "Energies are from the valence-band top, and states are counted down to −17 eV. A shell may have gaps between its marks, so its centre is a mean and needn't be a level. Weight in a distant band can pull a mark far out, and the centre too.", "The shares of the highest filled and the lowest empty state are means over any states that are degenerate with them. Those within 0.3 eV can differ, since a flatter band nearby can outweigh that state.", "The rest of the states lies in shells that aren't named, such as most elements' outer s, or in no orbital, as between the atoms. Most metals' empty p shells aren't projected on, so their neighbours' counts and shares take in part of that weight.", "These states are calculated without spin–orbit coupling, which would split Se 4p and Te 5p.", "The remaining notes are on the crystal's structure and ground state.", "r²SCAN+rVV10 can choose the wrong magnetic order, or give one to a crystal that really has none."], "caution": "The crystal's structure or ground state is in some doubt; see the notes after the results.", "values": {"filled_shells": {"Ga 4s": {"electrons_per_atom": 1.1, "centre_eV": -7.43, "lower_mark_eV": -12.0, "upper_mark_eV": -3.3}, "Ga 4p": {"electrons_per_atom": 1.9, "centre_eV": null, "lower_mark_eV": null, "upper_mark_eV": -1.1}, "Nb 4d": {"electrons_per_atom": 4.1, "centre_eV": -2.37, "lower_mark_eV": null, "upper_mark_eV": -0.3}, "Te 5s": {"electrons_per_atom": 1.7, "centre_eV": -11.24, "lower_mark_eV": -12.1, "upper_mark_eV": -8.3}, "Te 5p": {"electrons_per_atom": 4.3, "centre_eV": -2.69, "lower_mark_eV": -5.3, "upper_mark_eV": -1.0}, "Se 4p": {"electrons_per_atom": 4.3, "centre_eV": -3.24, "lower_mark_eV": -4.7, "upper_mark_eV": -1.5}}, "shares_within_0.3_eV_of_the_valence_band_top_percent": {"Nb 4d": 80, "Se 4p": 10, "Te 5p": 6, "Ga 4p": 1, "the rest": 3}, "shares_within_0.3_eV_of_the_conduction_band_bottom_percent": {"Nb 4d": 81, "Se 4p": 8, "Te 5p": 4, "Ga 4p": 2, "the rest": 4}, "shares_of_the_highest_filled_state_percent": {"Nb 4d": 73, "Se 4p": 11, "Te 5p": 10, "Ga 4p": 1, "the rest": 4}, "shares_of_the_lowest_empty_state_percent": {"Nb 4d": 77, "Se 4p": 7, "Ga 4p": 6, "Te 5p": 4, "Te 5s": 1, "the rest": 6}, "other_spins_edge_below_the_valence_band_top_eV": 0.17, "other_spins_edge_above_the_conduction_band_bottom_eV": 0.06, "top_and_bottom_have_opposite_spins": false}, "structure": {"cell": {"a": 10.959}, "sites": [["Ga", "4a", 0, 0, 0], ["Nb", "16e", 0.4024, 0.4024, 0.4024], ["Te", "16e", 0.1356, 0.1356, 0.1356], ["Se", "16e", 0.6303, 0.6303, 0.6303]], "relaxed_in": "r²SCAN+rVV10", "starting_structure": "a calculated one, made by putting other elements into a structure from the Materials Project or the Crystallography Open Database and relaxing it with the learned potential PET-OMat"}, "ground_state": {"method": "r²SCAN+rVV10", "program": "our DFT code", "energy_above_hull_meV_per_atom": 0, "magnetic_order": "ferromagnetic", "kind_of_order_is_decided_in_this_method": false}, "notes_on_the_results": {"notes": ["Part of Ga 4p lies far down, among the s bands, which pull its lower mark down to −11.2 eV, and can pull its centre too, which comes out at −5.09 eV, so neither is given as a value.", "Part of Nb 4d lies far down, among the s bands, which pull its lower mark down to −6.8 eV, so that isn't given as a value.", "The remaining notes are on the crystal's structure and ground state.", "The magnetic order is undecided, since the lowest states are too close to rank with confidence.", "A distortion to a lower symmetry strains the crystal by up to 1.2% and shifts atoms by up to 0.09 Å, which is averaged out in the structure that is given.", "In r²SCAN+rVV10, a gap as narrow as this crystal's is often half the real one, or less."]}, "run_times": {"this_property": ["Our DFT code, r²SCAN+rVV10 single point with density of states (13 atoms, 5×5×5 k-mesh, 9×9×9 k-mesh for the density of states, spin-polarised): 2.2 min on 16 vCPUs (AMD EPYC)."]}}